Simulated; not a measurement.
{"formula": "IrPdSb4", "space_group": "P2_1/c", "property": "electric field gradients and quadrupole couplings", "method": {"name": "r²SCAN", "program": "our DFT code", "known_error": "These runs use's own PAW data, which differ from the ground state's."}, "notes": ["The gradients are for atoms at rest. Vzz is the tensor's principal value of largest size. A coupling is the size of eQVzz/h, for the isotope's tabulated quadrupole moment Q (Stone, IAEA, INDC(NDS)-0833, 2021). A site's number counts its element's sites in the structure's order.", "Spin–orbit coupling is left out, which can move the gradients at and beside Ir and Sb. In our tests it moved some heavy elements' by next to nothing, and Bi's in Bi₂Se₃ by over half."], "caution": "Some of these results are doubtful; see the notes after them.", "structure": {"cell": {"a": 6.465, "b": 6.51, "c": 6.498, "beta": 91.98}, "sites": [["Ir", "2a", 0, 0, 0], ["Pd", "2d", 0.5, 0, 0.5], ["Sb", "4e", 0.1165, 0.1284, 0.6338], ["Sb", "4e", 0.3708, 0.6282, 0.6164]], "relaxed_in": "r²SCAN", "starting_structure": "a calculated one from the Alexandria database"}, "values": {"sites": {"Ir": {"Vzz_1e21_V_per_m2": -7.5, "asymmetry": 0.84, "Vzz_axis": "at 59° to its shortest bond (to Sb)", "isotope": "191Ir", "quadrupole_coupling_size_MHz": 148, "highest_NQR_line_MHz": 82.2}, "Pd": {"Vzz_1e21_V_per_m2": -1.77, "asymmetry": 0.78, "isotope": "105Pd", "quadrupole_coupling_size_MHz": 28.2, "highest_NQR_line_MHz": 7.73}, "Sb1": {"Vzz_1e21_V_per_m2": 14.5, "asymmetry": 0.87, "isotope": "121Sb", "quadrupole_coupling_size_MHz": 190, "highest_NQR_line_MHz": 51.2}, "Sb2": {"Vzz_1e21_V_per_m2": -14.6, "asymmetry": 0.48, "isotope": "121Sb", "quadrupole_coupling_size_MHz": 192, "highest_NQR_line_MHz": 55.2}}}, "ground_state": {"method": "r²SCAN", "program": "our DFT code", "energy_above_hull_meV_per_atom": 69, "magnetic_order": "none"}, "notes_on_the_results": {"notes": ["At Ir, a coarser mesh of k-points changes the gradient by 5%.", "By Löwdin's projections in our DFT code, Ir's d orbitals hold 8.18 electrons, and dxy + dx²−y² − (dxz + dyz)/2 − dz² is −0.10, with z along the axis of Vzz. These counts move charge from anions to cations, so they compare only between sites with like neighbours, and to about 0.03 electron. A positive imbalance makes Vzz more positive, but uneven p orbitals, which aren't counted, often outweigh it.", "The gradient at Pd is what is left of large parts that cancel. In our repeats of gradients over 0.3 × 10²¹ V/m² that passed our other checks, our DFT code's and VASP's sizes differed by over a quarter at 3 of 36 sites of Pd.", "The gradient at Ir is less sure than the known error says.", "At Pd, Sb1 and Sb2, a coarser mesh of k-points may change the gradient by up to a quarter, or by 0.04 × 10²¹ V/m² where it is small.", "Where the asymmetry is near 1, Vzz's sign and axis say little."]}, "run_times": {"this_property": ["Our DFT code, r²SCAN single point with electric field gradients (12 atoms, 686 k-points): 81 s on 16 vCPUs (Intel Xeon).", "Our DFT code, r²SCAN single point with electric field gradients on a coarser k-mesh as a check (12 atoms, 320 k-points): 2.1 min on 4 vCPUs (Intel Xeon).", "Our DFT code, r²SCAN single point (12 atoms, 320 k-points): 26 s on 16 vCPUs (Intel Xeon).", "Together these used 37 vCPU-minutes."]}}